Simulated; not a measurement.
{"title": "Dissociative adsorption, on bare Co(0001): InMe₃ dissociates at its bond to Me", "sort": "dissociative adsorption", "process": "Steps of this sort occur in chemical vapour and atomic layer deposition. These molecules and this surface are one of many combinations that were calculated for comparison, and need not be a working process.", "equation": "InMe₃ → InMe₂* + Me*", "notation": "A star marks what is bound to the surface. Me is methyl.", "surface": "bare Co(0001)", "molecules": ["InMe₃, trimethylindium (TMIn)"], "series": [{"series": "on several surfaces: InMe₃ dissociates at its bond to Me", "what_changes": "the surface", "here": "bare Co(0001)"}, {"series": "on bare Co(0001): MMe₃ dissociates at its bond to Me", "what_changes": "the central atom M", "here": "In"}], "method": {"slab": "The slab was cut from the bulk crystal, with 4 atomic layers. The lowest 2 are held at the bulk's places. The cell has r²SCAN+rVV10's own lattice constants. For this record DFT relaxed all but the 32 held atoms of the slab's 64 (Co₆₄), in a periodic cell of 9.85 by 9.85 Å at 120° (0.84 nm²) that is 25 Å high.", "dft": "Plane-wave PAW DFT in our DFT code, with a cutoff of 510 eV (around which the plane waves fade out), a 3×3 mesh of k-points shifted from Γ by 0.5 and 0.5 of a step, Gaussian smearing of 0.2 eV and a dipole correction. Each gas is one molecule in a box, at the same cutoff. Structures were converged on r²SCAN+rVV10's own forces, to 0.03 eV/Å unless a doubt says otherwise, by our optimiser, in which a learned potential only chooses the next point. Each energy is then a single point with a search for lower electronic states, magnetic ones included. That search keeps the metal's magnetic order.", "search": "Paths were searched with the potential PET-OMat (PET-OMat-S 1.0, learned from PBE with spin), with D3(BJ) added. From 4 choices of reacting atoms it relaxed 308 poses with the bonds half made, tried to climb from 26 of them to saddles, and drove the bonds from 30 other starts, and found 31 paths, repeats included. The choices were of these sorts: over one Co atom; with the molecule's In brought to a Co atom bonded to nine Co, and its C to a Co atom bonded to nine Co. A second learned potential made 85 further searches for saddles and relaxed 200 poses of the adsorbed gas. The path that is given began as the second potential's proposal. One of the lowest paths was then tried in DFT. A lower path, or another reaction altogether, may exist. Any barrier between the gas and the path's start wasn't searched for in DFT.", "zero_point_terms": "They are harmonic, from the vibrations of 15 atoms at and around the reacting bonds, with all the others held. Each is for r²SCAN+rVV10's own states, and needn't suit a method whose value is between others."}, "known_errors": ["This sort of step missed our check against measurements. Against 10 barriers from the gas to the dissociation of H₂, CH₄ and NH₃ on elemental metals, derived from experiments, r²SCAN+rVV10 was off by 0.34 eV on average (55% of their mean size), and too low in 9. Of 24 differences over 0.3 eV between those cases, r²SCAN+rVV10 had the right sign in 24, and was off by 0.26 eV (35%) on average. Most of the references are for a rigid face, where ours relaxes. That of H₂ on Ru is on the way in from the gas, where ours is a later saddle. No precursor was checked.", "In 97 random steps of this kind, searched with one potential, a second search with twice the tries found a path more than 0.1 eV lower, or one with no barrier, in 16, where barriers averaged 0.9 eV. Three slower ones hadn't ended, and neither search can find a mechanism that wasn't among its routes.", "On our structures, mostly of non-metals, VASP's single points repeated 133 of r²SCAN+rVV10's barriers to 0.008 eV on average (1% of their mean size), and 159 reaction energies to 0.012 eV (1%). A finer k-mesh moved such values by under 0.01 eV on average (under 1%), and by 0.17 eV at most.", "Energies are electronic ones, extrapolated to no smearing, with no zero-point, thermal or entropy terms and no spin–orbit coupling. They hold for this slab and coverage, and the slab's size wasn't varied for this case."], "reacting_bonds": {"site_and_mechanism": "with the molecule's In brought to a Co atom bonded to nine Co, and its C to a Co atom bonded to nine Co", "bonds_to_break": ["In65–C66"], "pairs_that_the_search_drew_together": ["In65–Co52", "C66–Co64"]}, "outcome": "No barrier was found along this path. DFT followed it downhill to the reacted state. It starts 0.52 eV below the reactants apart, with the gas's nearest atom 3.6 Å from one of the surface's.", "values": [{"quantity": "barrier from the path's start to its end", "definition": "No saddle was found, in r²SCAN+rVV10. The other methods didn't test that.", "eV": {"r²SCAN+rVV10": 0.0}}, {"quantity": "reaction energy", "definition": "The energy of the path's end less that of the reactants apart. It's negative where the step releases energy. The product is the minimum in which this path ends, and may not be the lowest.", "eV": {"r²SCAN+rVV10": -2.52, "rev-vdW-DF2": -2.14, "RPBE": -0.83}, "zero_point_term_to_add_eV": {"r²SCAN+rVV10": 0.0}}, {"quantity": "reaction energy to the lowest product found", "definition": "The same equation's energy, to the lowest product of a separate search over sites and conformers, which a learned potential proposed and DFT relaxed. No path to that product was calculated. This case's series take this value. Its route or site, before it relaxed: over one Co atom. In it In65 is bonded to C70, C74, Co59, Co63, Co58 and Co64; C66 is bonded to H67, H68, H69, Co56, Co53 and Co52.", "eV": {"r²SCAN+rVV10": -2.6, "rev-vdW-DF2": -2.22, "RPBE": -0.93}}], "states": {"about": "All of these are r²SCAN+rVV10's, unless a key names another method. An atom's number is its place in the cell, and a bonded neighbour is any atom within about 1.3 times the sum of the covalent radii, which at a saddle can be a mere contact. Energies count from the surface before the step, with any arriving gas far away. Atoms' moments are Hirshfeld's. Where a molecule has no bound empty level, its LUMO is a state of its box. A d band's centre is taken from 10 eV below the Fermi level to 5 eV above. The dipole is the whole cell's, and is positive where its positive end is on top.", "in_order": [{"state": "the surface before the step", "is": "a minimum", "bonded_neighbours_Å": {"Co52": "9 Co at 2.39 to 2.46", "Co64": "9 Co at 2.39 to 2.46"}, "bader_charges_e": {"Co52": -0.02, "Co64": -0.02}, "moments_muB": {"cell": 114.57, "Co52": 1.8, "Co64": 1.8}, "work_function_eV": 5.11, "d_band_centres_from_the_fermi_level_eV": {"Co52": -1.72, "Co64": -1.72}, "cell's_moment_by_method_muB": {"r²SCAN+rVV10": 114.6, "rev-vdW-DF2": 106.6, "RPBE": 107.5}, "dipole_e_Å": 0.02}, {"state": "the arriving gas", "is": "a molecule of InC₃H₉", "lengths_Å": {"In65–C66": 2.17}, "bonded_neighbours_Å": {"In65": "C66 2.17, C70 2.17, C74 2.17", "C66": "H69 1.09, H68 1.09, H67 1.09, In65 2.17"}, "bader_charges_e": {"In65": 1.23, "C66": -0.38}, "homo_lumo_gap_eV": {"r²SCAN+rVV10": 4.75}}, {"state": "the path's start", "is": "no minimum, but the point from which DFT's free relaxation began, as the potential's search placed it", "energy_eV": -0.52, "lengths_Å": {"In65–C66": 2.18, "In65–Co52": 4.07, "C66–Co64": 3.9}}, {"state": "the path's end", "is": "a minimum", "energy_eV": -2.52, "lengths_Å": {"In65–C66": 3.82, "In65–Co52": 2.67, "C66–Co64": 2.19}, "bonded_neighbours_Å": {"Co52": "9 Co at 2.38 to 2.48, In65 2.67", "Co64": "C66 2.19, 9 Co at 2.45 to 2.49", "In65": "C70 2.18, C74 2.19, Co52 2.67, Co49 2.76, Co53 2.81", "C66": "H69 1.11, H68 1.11, H67 1.11, Co60 2.14, Co61 2.18, Co64 2.19"}, "bader_charges_e": {"Co52": -0.12, "Co64": 0.13, "In65": 0.91, "C66": -0.48, "sum over the atoms from the gas": -0.24}, "moments_muB": {"cell": 114.65, "Co52": 1.72, "Co64": 1.79, "In65": -0.07, "C66": 0.02}, "work_function_eV": 4.49, "dipole_e_Å": 0.31, "other_bonds_since_the_reactants": "Co49–In65, Co53–In65, Co60–C66 and Co61–C66 formed"}]}, "structures": {"about": "Positions in Å of the reacting groups and the atoms that hold them, with the vacuum along +z. The slab is periodic in its plane, so two bonded atoms may be printed a cell apart. The minima and saddles are r²SCAN+rVV10's.", "the path's start": "Co49 -3.69 9.24 12.00; Co52 -2.46 7.11 12.00; Co53 -1.23 9.24 11.99; Co60 -7.39 7.11 11.99; Co61 -6.16 9.24 11.99; Co64 -4.92 7.11 12.00; In65 -3.19 7.17 16.00; C66 -5.36 7.11 15.88; H67 -5.72 6.23 15.36; H68 -5.77 8.01 15.42; H69 -5.73 7.06 16.91; C70 -2.12 5.31 16.35; H71 -2.23 4.63 15.51; H72 -2.55 4.82 17.22; H73 -1.06 5.48 16.53; C74 -2.20 9.09 16.25; H75 -1.12 9.02 16.11; H76 -2.59 9.86 15.57; H77 -2.39 9.43 17.27", "the path's end": "Co49 -3.67 9.26 12.00; Co52 -2.46 7.10 11.98; Co53 -1.23 9.24 11.99; Co60 -7.40 7.11 12.05; Co61 -6.16 9.25 12.05; Co64 -4.92 7.11 12.09; In65 -2.51 8.35 14.33; C66 -6.23 7.81 13.69; H67 -7.15 7.33 14.09; H68 -6.22 8.84 14.12; H69 -5.39 7.27 14.17; C70 -1.61 6.74 15.49; H71 -2.01 5.78 15.17; H72 -1.81 6.88 16.56; H73 -0.53 6.73 15.31; C74 -3.47 9.95 15.46; H75 -2.72 10.72 15.64; H76 -4.30 10.40 14.91; H77 -3.83 9.56 16.42"}, "run_times": ["search for the step's paths with the learned potential PET-OMat and D3(BJ), 2 runs (77 atoms): 1,015 to 1,258 s each on 16 vCPUs (AMD EPYC).", "first guesses at the step's saddles with the learned potential PET-OMat and D3(BJ), 2 runs (77 atoms): 153 to 191 s each on 16 vCPUs (AMD EPYC).", "searches for saddles and their ends with a learned potential, and not DFT, 4 runs (77 atoms): 6 to 62 s each on one shared H100.", "relaxations with a learned potential, and not DFT, 3 runs (77 atoms): 20 to 35 s each on one shared H100.", "checks of the proposed structures with the learned potential PET-OMat and D3(BJ), 3 runs (77 atoms): 29 to 39 s each on 8 vCPUs (AMD EPYC, Intel Xeon).", "r²SCAN+rVV10 relaxation in our DFT code, with the learned potential PET-OMat choosing the steps, 8 runs (64 to 77 atoms): 420 to 4,037 s each on 16 vCPUs (AMD EPYC, Intel Xeon).", "r²SCAN+rVV10 single point in our DFT code, with a search for lower electronic states, 10 runs (64 to 77 atoms): 270 to 753 s each on 16 vCPUs (AMD EPYC, AMD EPYC 9755, Intel Xeon, Intel Xeon 6975P-C).", "r²SCAN+rVV10 relaxation of a molecule in our DFT code, with the learned potential PET-MAD choosing the steps (13 atoms): 16 s on 8 vCPUs (AMD EPYC).", "r²SCAN+rVV10 single point of a molecule in our DFT code, with a search for lower electronic states (13 atoms): 22 s on 8 vCPUs (AMD EPYC).", "r²SCAN+rVV10 search for saddles and their ends in our DFT code, with the learned potential PET-OMat choosing the steps, 2 runs (77 atoms): 3,670 to 16,424 s each on 16 vCPUs (AMD EPYC, Intel Xeon).", "search for the lowest product with the learned potential PET-OMat and D3(BJ) (77 atoms): 269 s on 16 vCPUs (AMD EPYC).", "rev-vdW-DF2 single point of a molecule in our DFT code, with a search for lower electronic states (13 atoms): 30 s on 8 vCPUs (AMD EPYC).", "RPBE single point of a molecule in our DFT code, with a search for lower electronic states (13 atoms): 18 s on 8 vCPUs (AMD EPYC).", "rev-vdW-DF2 single point in our DFT code, with a search for lower electronic states, 4 runs (64 to 77 atoms): 199 to 557 s each on 16 vCPUs (AMD EPYC, Intel Xeon).", "RPBE single point in our DFT code, with a search for lower electronic states, 4 runs (64 to 77 atoms): 194 to 242 s each on 16 vCPUs (AMD EPYC, AMD EPYC 9755, Intel Xeon).", "r²SCAN+rVV10 force constants by finite differences in our DFT code, 3 runs (64 to 77 atoms): 842 to 5,881 s each on 16 vCPUs (AMD EPYC, Intel Xeon).", "r²SCAN+rVV10 force constants by finite differences in our DFT code (13 atoms): 418 s on 8 vCPUs (AMD EPYC)."]}